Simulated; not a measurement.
{"formula": "BaMg2P2", "space_group": "P-3m1", "property": "lattice thermal conductivity", "of": {"temperature_K": 300}, "method": {"name": "the phonons' Boltzmann equation with three-phonon, four-phonon and isotope scattering, and wave-like tunnelling between branches, on forces from r²SCAN+rVV10", "program": "The DFT code, phono3py 4.13 and FourPhonon 1.3, with our own scripts for the force constants", "known_error": "In our test of r²SCAN near 300 K on 44 crystals that are bonded in three dimensions, it lay typically 13% above single crystals' measured values and 50% above polycrystals', and one in ten was off by a factor of 2."}, "notes": ["The crystal is taken as perfectly ordered, and any mixing of its elements on one kind of site, as in a solid solution, would usually lower the conductivity, and greatly if their masses differ widely.", "The conductivity is a mean over directions, for the perfect lattice as it is at 0 K, whether or not that survives to this temperature.", "The force constants were fitted to the forces in 114 randomly displaced supercells, with Born charges found by perturbation theory with r²SCAN.", "The strongest bonds set the cubic forces' share, which says little of a loosely held atom.", "The carriers' medians are weighted by the heat that each mode carries, and that of the free path needn't be the product of the other two. These medians follow whichever modes still carry the heat, so more scattering can raise them.", "Branches are counted from the lowest at each wavevector.", "The phonons' mesh has 2,601 wavevectors, and a listed mode's share of the heat is that of all its equivalent wavevectors together. The modes nearest Γ also stand for the longer waves that the mesh misses, so their shares, and those of the lowest frequencies, depend on the mesh.", "Tunnelling between branches is in the conductivity, and is left out of the shares of the heat and of the medians.", "The grains' walls are taken to scatter every phonon. The values by axis within one grain have the bulk crystal's tunnelling.", "Wavevectors q are in the reciprocal axes of the conventional cell.", "The remaining notes are on the crystal's structure and ground state.", "The gap in r²SCAN+rVV10 is typically 20 to 30% too narrow, by our tests."], "values": {"conductivity_W_per_m_K": 6.8, "conductivity_by_axis_W_per_m_K": {"a": 7.5, "b": 7.5, "c": 5.6}, "isotopically_pure_conductivity_W_per_m_K": 7.0, "conductivity_in_100_nm_grains_W_per_m_K": 4.0, "conductivity_by_axis_within_one_100_nm_grain_W_per_m_K": {"a": 4.8, "b": 4.8, "c": 2.4}, "frequency_below_which_heat_is_carried_in_100_nm_grains_cm-1": {"50%": 88, "90%": 214}, "percent_of_heat_by_the_lowest_three_branches_in_100_nm_grains": 54, "lattice_thermal_diffusivity_mm2_per_s": 4.5, "isochoric_heat_capacity_MJ_per_m3_K": 1.51, "heat_carriers": {"median_free_path_nm": 54, "median_speed_km_per_s": 3.1, "median_lifetime_ps": 18, "percent_of_heat_capacity_that_carries_half_the_heat": 1.0}, "frequency_below_which_heat_is_carried_cm-1": {"50%": 56, "90%": 198}, "percent_of_heat_by_frequency_cm-1": {"0 to 25": 14, "25 to 50": 30, "50 to 75": 21, "75 to 100": 7, "100 to 125": 3, "125 to 150": 5, "150 to 175": 5, "175 to 200": 7, "200 to 225": 5, "over 225": 4}, "percent_of_heat_by_branch": {"1": 28, "2": 18, "3": 27, "4": 4, "5": 4, "6": 6, "7 to 15": 13}, "modes_that_carry_the_most_heat": [{"branch": 3, "at": "q = (1/17, 0, 0)", "equivalent_wavevectors": 6, "frequency_cm-1": 29, "speed_km_per_s": 5.5, "lifetime_ps": 81, "percent_of_heat": 5.1}, {"branch": 3, "at": "q = (0, 0, 1/9)", "equivalent_wavevectors": 2, "frequency_cm-1": 28, "speed_km_per_s": 5.6, "lifetime_ps": 220, "percent_of_heat": 5.1}, {"branch": 2, "at": "q = (1/17, 0, 1/9)", "equivalent_wavevectors": 6, "frequency_cm-1": 24, "speed_km_per_s": 3.3, "lifetime_ps": 170, "percent_of_heat": 3.2}, {"branch": 1, "at": "q = (1/17, 0, 0)", "equivalent_wavevectors": 6, "frequency_cm-1": 17, "speed_km_per_s": 3.3, "lifetime_ps": 130, "percent_of_heat": 2.9}, {"branch": 1, "at": "q = (0, 1/17, 1/9)", "equivalent_wavevectors": 6, "frequency_cm-1": 24, "speed_km_per_s": 3.3, "lifetime_ps": 140, "percent_of_heat": 2.8}, {"branch": 1, "at": "q = (1/17, 0, 1/9)", "equivalent_wavevectors": 6, "frequency_cm-1": 23, "speed_km_per_s": 3.1, "lifetime_ps": 140, "percent_of_heat": 2.5}, {"branch": 3, "at": "q = (0, 1/17, 1/9)", "equivalent_wavevectors": 6, "frequency_cm-1": 40, "speed_km_per_s": 5.4, "lifetime_ps": 45, "percent_of_heat": 2.3}, {"branch": 1, "at": "q = (1/17, 1/17, 0)", "equivalent_wavevectors": 6, "frequency_cm-1": 28, "speed_km_per_s": 3.0, "lifetime_ps": 140, "percent_of_heat": 2.0}], "heat_capacity_weighted_anharmonic_linewidth_percent_of_frequency": 1.1, "cubic_forces_at_classical_thermal_displacements_percent_of_harmonic": 18, "four_phonon_percent_of_heat_carrying_phonons_scattering": 4, "tunnelling_percent_of_conductivity": 1}, "structure": {"cell": {"a": 4.354, "c": 7.581}, "sites": [["Ba", "1a", 0, 0, 0], ["Mg", "2d", "1/3", "2/3", 0.3772], ["P", "2d", "1/3", "2/3", 0.7231]], "relaxed_in": "r²SCAN+rVV10", "starting_structure": "a calculated one from the Materials Project"}, "ground_state": {"method": "r²SCAN+rVV10", "program": "dft", "energy_above_hull_meV_per_atom": 0, "magnetic_order": "none"}, "notes_on_the_results": {"notes": ["The conductivity would be 5% higher without four-phonon scattering, and 2% lower in the relaxation-time approximation.", "Our own correction for the longest sound waves, which phono3py's mesh samples poorly, gives 12% of the conductivity.", "By the fitted force constants, the lowest optical mode at Γ is 107 cm⁻¹, moving the atoms mostly perpendicular to c, with 44% of its kinetic energy on Ba, 29% on Mg and 27% on P; and the lowest mode of the waves that double the cell, at A, is 62 cm⁻¹, moving the atoms mostly perpendicular to c, with 92% of its kinetic energy on Ba.", "A separate calculation of its harmonic spectrum, by frozen waves, found no imaginary mode at its own wavevectors."]}, "run_times": {"this_property": ["Drawing of randomly displaced supercells: 1 s on 4 vCPUs (AMD EPYC).", "r²SCAN+rVV10 single point, 84 runs: from 8 s (20 atoms, 2×2×2 k-mesh) to 20 s (30 atoms, 2×2×2 k-mesh) on 4 vCPUs (AMD EPYC), summing to 20 min.", "r²SCAN+rVV10 single point, 34 runs: from 6 s (25 atoms, 12 k-points) to 17 s (30 atoms, 3×3×3 k-mesh) on 16 vCPUs (AMD EPYC), summing to 4.7 min.", "r²SCAN DFPT permittivity and Born charges with their ground state (5 atoms, 144 k-points, further k-points of its own for the field's response): 28 s on 4 vCPUs (AMD EPYC).", "phono3py and FourPhonon, phonon Boltzmann transport with three-phonon scattering and randomly sampled four-phonon processes, after a fit of force constants to given forces (5 atoms, 2,601 three-phonon q-points): 3.3 min on 16 vCPUs (AMD EPYC).", "Together these used 3.5 vCPU-hours."]}}